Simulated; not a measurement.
{"formula": "TlCl", "space_group": "Pm-3m", "property": "the electronic and static permittivities, Born charges and optical vibrations at Γ", "method": {"name": "the dielectric response, starting from the crystal as relaxed in HSE06", "program": "our DFT code", "run_in": "HSE06", "as_run": ["Our DFT code calculated the response to a field and the vibrations at Γ by perturbation theory in HSE06, for the relaxed crystal."], "by_quantity": ["birefringence: HSE06, of the electrons alone, at long wavelengths; in size", "refractive index: HSE06, of the electrons alone, at long wavelengths"], "in_general": "Perturbation theory gives the electronic permittivity and, except in most magnets, the Born charges. Where it can't take the ground state's functional, another stands in. Harmonic vibrations give the ions' part. Against measurements, r²SCAN's electronic permittivity was typically 5% off (HSE06's 2%), at worst 31% high or 66% low, and the top frequency 3%. Across 120 crystals, r²SCAN's static permittivity was typically 4% off below 20, and 21% above. Our DFT code gives the electrons' response and force constants. A repeat uses VASP. Our own scripts take slopes where runs give only forces or Berry phases, impose symmetry and sum rules, find the modes, and apply Gonze and Lee's formulas."}, "notes": ["Our DFT code calculated the response to a field and the vibrations at Γ by perturbation theory in HSE06, for the relaxed crystal."], "caution": "Some of these results are doubtful; see the notes after them.", "values": {"electronic_permittivity": 4.61, "static_permittivity": null, "refractive_index": 2.146, "birefringence": 0, "lowest_optical_vibration_at_Γ_in_cm⁻¹": 22, "highest_vibration_at_Γ_without_the_longitudinal_shift_in_cm⁻¹": 22, "highest_vibration_at_Γ_with_the_longitudinal_shift_in_cm⁻¹": 155}, "structure": {"cell": {"a": 3.882}, "sites": [["Tl", "1a", 0, 0, 0], ["Cl", "1b", 0.5, 0.5, 0.5]], "relaxed_in": "HSE06", "starting_structure": "a measured one from the Crystallography Open Database"}, "notes_on_the_results": {"notes": ["Electronic permittivity ε∞, with the ions held: 4.61. Well below the gap and above the vibrations, the mean gives a refractive index of 2.146.", "Born charges in e, as means over directions: Tl +1.97, Cl −1.97.", "The static permittivity is too unsure to count as a result. A polar vibration, at 22 cm⁻¹, is too near zero to tell whether the crystal would distort, since for such a vibration a real frequency under 23 cm⁻¹ can't be told from an imaginary one. As calculated, the static permittivity would be 228.", "Optical vibrations at Γ, without the longitudinal shift, in cm⁻¹: 22* (×3). Those marked * are infrared-active. With the field that a long polar wave brings, the highest frequency in any direction is 155 cm⁻¹."], "on_the_method": {"caveats": ["The static permittivity is too unsure to count as a result. A polar vibration, at 22 cm⁻¹, is too near zero to tell whether the crystal would distort, since for such a vibration a real frequency under 23 cm⁻¹ can't be told from an imaginary one."]}}, "run_times": {"this_calculation": ["Our DFT code, HSE06 DFPT Γ-point phonons with their ground state (2 atoms, 256 k-points): 22 s on 16 vCPUs (Intel Xeon).", "Our DFT code, HSE06 single point (2 atoms, 5×5×5 k-mesh): 5 s on 16 vCPUs (Intel Xeon).", "Our DFT code, HSE06 DFPT permittivity and Born charges with their ground state (2 atoms, 5×5×5 k-mesh, 6×6×6 k-mesh for the field's response in a reduced basis, 3×3×3 k-mesh for the exact exchange in that response): 27 s on 16 vCPUs (Intel Xeon).", "Together these used 14 vCPU-minutes."]}}